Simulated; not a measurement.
{"material": "amorphous SiO₂/largely crystalline HfO₂ with an oxide layer of Bi", "family": "dipole layers between amorphous silica and largely crystalline hafnia", "design": {"dopant": "Bi", "codopant": null, "share": 50}, "added_cations_1e14_per_cm2": {"Bi": 7.26}, "method": "Learned potentials made this structure. NEP89 quenched the two films, and PET-MAD relaxed them, and then, with every mass set to 25 u, melted the middle of the stack at 5000 K, held it at 3200 K for 4.5 ps, cooled it to 1400 K in 9 ps and then to 100 K, and relaxed it. r²SCAN at 500 eV (PAW, Γ point, dipole correction) then relaxed it for up to 12 steps, towards 0.12 eV/Å. Atoms tagged 0 stayed where the potentials put them, and those tagged 2 moved as one body. The undoped stacks' and crystalline oxides' values were calculated beforehand in the DFT code, with the same PAW files. A threshold shift is the vacuum step of a blank, which is the same stack with a layer of HfO₂, less this stack's.", "check_against_measurements": "This method missed its check: for six elements, differences between mean shifts were 0.32 V off, where 0.25 was allowed and predicting no change gives 0.44. That supports a large change's direction, and not its size. The other quantities are unchecked. No measured shift was compared for Bi.", "limits": "There is no silicon channel, gate metal or fixed charge, and the layer was put at the interface by hand. The potentials have no explicit long-range electrostatics. PET-MAD's energies favour large dipoles more than r²SCAN's do, so it probably exaggerates differences between layers. The slab's free faces can set its gap. The melt's height is fixed by an assumed volume for each oxide, which the added thickness mostly repeats.", "note": "This is one small glass. Its step scatters from glass to glass by 0.6 to 1.2 V, depending on the layer, so only the mean of many is a prediction. A state's shares are as the DFT code divides it among the atoms, and another division would give other shares.", "zero_of_the_shifts": "The blank only adds HfO₂ to HfO₂, which should shift nothing, yet its vacuum step lies 0.26 ± 0.05 V from that of the stack with no layer, for an unknown cause. So the zero of these shifts is unsure by about that much, and those from the blank were mostly more negative than the measured ones.", "threshold_shift_of_all_cells_V": {"mean": -0.673, "standard_error": 0.064, "cells": 128, "mean_from_the_stack_with_no_layer": -0.408}, "r2SCAN": {"vacuum_step_hafnia_less_silica_eV": -1.011, "slab_gap_eV": 3.632, "highest_filled_state_shares": {"O": 0.79, "Si": 0.0, "Hf": 0.04, "Bi": 0.17}, "lowest_empty_state_shares": {"O": 0.47, "Si": 0.02, "Hf": 0.08, "Bi": 0.43}, "threshold_shift_V": 0.045, "largest_force_left_eV_per_angstrom": 0.075, "dopants": {"Bi": {"effective_coordination_number": 4.02, "oxygen_bond_angstrom": 2.236, "share_of_its_oxygens_on_Si": 0.45, "share_of_its_oxygens_on_Hf": 0.69}}, "Si_O_Si_bridges": 40, "oxygens_on_one_Si": 16, "O_O_bonds": 0}, "HSE06_on_that_structure": {"vacuum_step_hafnia_less_silica_eV": -1.11, "slab_gap_eV": 4.392}, "structure_from_the_learned_potentials": {"cell_angstrom": [10.5, 10.5, 30.0], "elements": "O Si Si Si O O O Si O O O O O O O Si O O Si Si O O Si O O Si O O Si O Si O Si O Si O O O Si O O O O O Si Si O O O Si O O O O Si O O Si O O O O O Si O Si O Si Si Si O O O O Hf O O O Hf Hf O Hf O Hf Hf O O Hf O O O O Hf O O O O Hf Hf O O O Hf O O Hf O O O O Hf O Hf Hf O O Hf Hf Hf O O O O O O O O O Hf O O Hf Hf Hf Hf O O O O Hf O O O O Bi Bi O O O O Bi O O O O O Bi O Bi Bi Bi O Bi O", "tags": "00010101100101010011101101110001011110000001000010010101011110101100010112121211111222221212111212222222112122211212121121221211112122121122211111111111111111111111", "positions_angstrom": [[7.743, 0.365, 5.732], [9.655, 6.299, 8.351], [7.18, 1.645, 6.607], [9.338, 6.971, 11.486], [1.966, 5.513, 5.934], [2.671, 3.917, 9.858], [10.245, 7.582, 7.566], [2.659, 9.496, 10.446], [1.704, 0.145, 11.079], [6.762, 8.245, 5.538], [7.498, 1.3, 8.185], [9.692, 0.088, 10.394], [8.402, 5.485, 7.7], [5.323, 1.387, 12.136], [0.429, 5.288, 8.272], [7.859, 0.621, 14.211], [3.124, 0.401, 6.959], [3.268, 7.054, 7.696], [2.834, 7.154, 12.278], [3.053, 4.243, 11.377], [6.852, 4.09, 13.25], [9.973, 4.476, 5.981], [7.781, 5.374, 13.545], [8.756, 5.178, 14.799], [5.882, 6.712, 7.525], [0.5, 7.077, 13.981], [8.776, 8.473, 11.674], [7.227, 10.13, 10.286], [1.796, 0.036, 7.828], [5.55, 1.588, 6.408], [4.544, 6.226, 8.283], [2.093, 7.684, 13.663], [3.195, 3.532, 8.375], [9.406, 6.675, 9.902], [0.878, 2.691, 12.623], [0.9, 1.64, 13.84], [10.428, 3.878, 13.175], [1.057, 1.199, 8.723], [6.973, 10.341, 8.734], [4.412, 6.795, 5.398], [4.245, 4.676, 7.901], [9.366, 8.758, 5.546], [4.045, 2.17, 8.484], [4.659, 4.272, 11.661], [7.913, 9.271, 6.127], [8.308, 4.665, 6.303], [7.144, 5.593, 5.499], [2.264, 9.379, 8.874], [2.455, 3.123, 12.381], [2.872, 6.86, 6.119], [5.365, 10.351, 8.376], [4.555, 6.535, 9.838], [7.734, 9.245, 7.775], [4.151, 9.878, 10.903], [6.051, 6.814, 5.913], [0.329, 2.313, 11.13], [7.751, 3.126, 6.277], [8.476, 10.027, 11.324], [6.454, 1.373, 14.65], [2.31, 8.07, 11.085], [8.36, 5.815, 12.081], [1.903, 3.441, 7.363], [6.231, 9.266, 12.404], [0.908, 4.65, 6.84], [2.456, 5.647, 11.888], [4.998, 10.321, 12.225], [0.64, 10.018, 6.857], [0.274, 8.526, 6.366], [4.538, 0.976, 7.526], [0.544, 0.967, 10.279], [1.712, 7.989, 5.728], [8.35, 0.46, 12.669], [5.881, 5.895, 18.619], [2.226, 5.766, 22.78], [10.401, 2.282, 20.423], [10.2, 2.271, 22.574], [10.013, 8.169, 14.578], [2.227, 9.267, 22.783], [7.434, 0.268, 19.222], [7.068, 7.549, 19.078], [5.958, 9.338, 18.922], [9.823, 5.464, 20.488], [8.807, 1.618, 15.12], [3.693, 9.265, 24.181], [6.357, 0.522, 23.079], [7.473, 2.274, 22.781], [4.945, 5.772, 22.597], [6.357, 7.52, 23.079], [4.297, 9.934, 13.701], [4.988, 0.519, 24.553], [3.209, 8.744, 19.524], [7.803, 4.022, 24.598], [10.195, 9.444, 20.46], [9.069, 3.701, 20.126], [6.126, 4.044, 21.016], [7.47, 9.272, 22.784], [0.665, 7.597, 20.915], [3.693, 2.265, 24.181], [8.95, 2.27, 24.162], [10.242, 7.521, 24.528], [7.802, 0.523, 24.596], [10.198, 5.77, 22.574], [3.692, 5.766, 24.179], [4.945, 9.271, 22.598], [8.24, 6.506, 20.206], [5.223, 2.32, 20.327], [2.545, 7.515, 24.597], [0.62, 9.122, 18.716], [2.545, 4.016, 24.597], [4.988, 7.517, 24.554], [1.113, 0.516, 23.062], [8.481, 8.995, 19.466], [1.786, 7.42, 19.131], [1.113, 4.015, 23.059], [7.922, 0.36, 17.306], [2.544, 0.515, 24.602], [7.095, 2.152, 16.636], [8.95, 5.769, 24.161], [4.903, 5.572, 20.399], [2.986, 6.028, 20.108], [10.243, 4.017, 24.53], [4.618, 7.605, 15.504], [10.24, 0.52, 24.529], [4.988, 4.019, 24.555], [1.058, 4.006, 20.898], [4.946, 2.272, 22.598], [9.041, 0.78, 20.273], [5.728, 7.522, 20.818], [4.701, 9.485, 20.477], [8.195, 3.723, 16.975], [2.228, 2.264, 22.783], [5.864, 8.393, 14.182], [1.112, 7.517, 23.059], [8.949, 9.27, 24.161], [2.711, 7.197, 15.82], [7.472, 5.771, 22.782], [0.391, 5.856, 18.87], [6.369, 1.989, 18.656], [7.803, 7.52, 24.596], [6.357, 4.021, 23.08], [10.198, 9.27, 22.574], [1.002, 2.158, 18.731], [3.873, 0.827, 19.947], [0.97, 0.46, 20.964], [2.106, 4.301, 18.815], [9.103, 8.971, 16.436], [4.424, 7.196, 12.666], [6.228, 0.514, 20.966], [5.622, 3.444, 16.114], [6.832, 6.66, 13.944], [10.14, 3.569, 15.222], [1.058, 5.996, 15.064], [2.646, 6.377, 17.557], [2.701, 1.189, 16.276], [0.132, 6.777, 12.423], [7.762, 7.508, 17.132], [2.207, 10.498, 14.674], [1.995, 8.904, 16.289], [6.7, 5.282, 16.587], [5.146, 2.854, 13.669], [5.779, 6.081, 11.414], [4.039, 3.738, 19.635], [2.258, 0.405, 18.288], [7.574, 9.583, 14.843]]}, "structure_after_r2SCAN": {"cell_angstrom": [10.5, 10.5, 30.0], "elements": "O Si Si Si O O O Si O O O O O O O Si O O Si Si O O Si O O Si O O Si O Si O Si O Si O O O Si O O O O O Si Si O O O Si O O O O Si O O Si O O O O O Si O Si O Si Si Si O O O O Hf O O O Hf Hf O Hf O Hf Hf O O Hf O O O O Hf O O O O Hf Hf O O O Hf O O Hf O O O O Hf O Hf Hf O O Hf Hf Hf O O O O O O O O O Hf O O Hf Hf Hf Hf O O O O Hf O O O O Bi Bi O O O O Bi O O O O O Bi O Bi Bi Bi O Bi O", "tags": "00010101100101010011101101110001011110000001000010010101011110101100010112121211111222221212111212222222112122211212121121221211112122121122211111111111111111111111", "positions_angstrom": [[7.743, 0.365, 5.732], [9.655, 6.299, 8.351], [7.18, 1.645, 6.607], [9.319, 6.872, 11.487], [1.966, 5.513, 5.934], [2.663, 3.875, 9.859], [10.245, 7.582, 7.566], [2.677, 9.472, 10.44], [1.744, 0.137, 11.071], [6.762, 8.245, 5.538], [7.498, 1.3, 8.185], [9.743, -0.049, 10.393], [8.402, 5.485, 7.7], [5.297, 1.332, 12.138], [0.429, 5.288, 8.272], [7.899, 0.432, 14.226], [3.124, 0.401, 6.959], [3.268, 7.054, 7.696], [2.882, 7.097, 12.24], [3.036, 4.168, 11.386], [6.858, 3.964, 13.333], [9.973, 4.476, 5.981], [7.789, 5.266, 13.54], [8.76, 5.139, 14.808], [5.882, 6.712, 7.525], [0.547, 6.931, 13.937], [8.73, 8.363, 11.68], [7.254, 10.111, 10.278], [1.796, 0.036, 7.828], [5.55, 1.588, 6.408], [4.544, 6.226, 8.283], [2.141, 7.532, 13.649], [3.195, 3.532, 8.375], [9.385, 6.639, 9.895], [0.839, 2.59, 12.631], [0.949, 1.506, 13.805], [10.344, 3.727, 13.203], [1.057, 1.199, 8.723], [6.973, 10.341, 8.734], [4.412, 6.795, 5.398], [4.245, 4.676, 7.901], [9.366, 8.758, 5.546], [4.045, 2.17, 8.484], [4.637, 4.162, 11.686], [7.913, 9.271, 6.127], [8.308, 4.665, 6.303], [7.144, 5.593, 5.499], [2.264, 9.379, 8.874], [2.392, 3.09, 12.389], [2.872, 6.86, 6.119], [5.365, 10.351, 8.376], [4.574, 6.516, 9.84], [7.734, 9.245, 7.775], [4.181, 9.829, 10.861], [6.051, 6.814, 5.913], [0.277, 2.234, 11.137], [7.751, 3.126, 6.277], [8.497, 9.929, 11.318], [6.463, 1.138, 14.652], [2.317, 8.058, 11.1], [8.377, 5.674, 12.062], [1.903, 3.441, 7.363], [6.222, 9.254, 12.421], [0.908, 4.65, 6.84], [2.482, 5.606, 11.837], [4.967, 10.265, 12.222], [0.64, 10.018, 6.857], [0.274, 8.526, 6.366], [4.538, 0.976, 7.526], [0.545, 0.908, 10.276], [1.712, 7.989, 5.728], [8.402, 0.332, 12.679], [6.157, 5.455, 18.652], [2.465, 5.279, 22.785], [10.608, 1.8, 20.432], [10.438, 1.784, 22.578], [10.11, 8.054, 14.551], [2.466, 8.78, 22.788], [7.639, -0.134, 19.198], [7.334, 7.13, 19.125], [6.212, 8.894, 18.959], [10.082, 5.006, 20.496], [8.825, 1.439, 15.135], [3.931, 8.778, 24.185], [6.596, 0.035, 23.083], [7.711, 1.786, 22.786], [5.183, 5.284, 22.601], [6.596, 7.033, 23.084], [4.194, 9.844, 13.646], [5.226, 0.032, 24.558], [3.52, 8.233, 19.466], [8.041, 3.535, 24.602], [10.402, 8.965, 20.454], [9.302, 3.258, 20.124], [6.354, 3.57, 21.021], [7.708, 8.785, 22.788], [0.935, 7.125, 20.913], [3.931, 1.778, 24.185], [9.188, 1.783, 24.166], [10.48, 7.034, 24.533], [8.04, 0.036, 24.601], [10.436, 5.282, 22.578], [3.93, 5.278, 24.183], [5.183, 8.784, 22.602], [8.615, 6.237, 20.279], [5.403, 1.846, 20.375], [2.783, 7.028, 24.602], [0.926, 8.718, 18.768], [2.783, 3.528, 24.601], [5.226, 7.03, 24.558], [1.351, 0.028, 23.066], [8.768, 8.619, 19.228], [2.044, 6.962, 19.132], [1.351, 3.528, 23.063], [8.023, 0.053, 17.256], [2.783, 0.028, 24.606], [7.163, 1.888, 16.678], [9.188, 5.282, 24.166], [5.141, 5.1, 20.419], [3.233, 5.549, 20.052], [10.482, 3.53, 24.534], [4.649, 7.439, 15.444], [10.479, 0.033, 24.534], [5.226, 3.532, 24.559], [1.301, 3.518, 20.884], [5.184, 1.785, 22.602], [9.243, 0.308, 20.29], [6.005, 7.038, 20.837], [4.925, 9.033, 20.49], [8.213, 3.537, 16.904], [2.466, 1.777, 22.787], [5.861, 8.271, 14.13], [1.35, 7.029, 23.063], [9.187, 8.783, 24.166], [2.764, 6.966, 15.789], [7.71, 5.284, 22.786], [0.642, 5.368, 18.867], [6.544, 1.592, 18.689], [8.041, 7.033, 24.6], [6.596, 3.534, 23.084], [10.436, 8.783, 22.578], [1.2, 1.642, 18.74], [4.078, 0.339, 20.03], [1.163, -0.03, 20.98], [2.323, 3.813, 18.791], [9.12, 8.658, 16.441], [4.476, 7.131, 12.598], [6.478, 0.054, 20.97], [5.623, 3.093, 16.229], [6.834, 6.566, 13.85], [10.107, 3.524, 15.267], [1.071, 5.81, 14.997], [2.796, 6.012, 17.456], [2.682, 0.909, 16.209], [0.137, 6.669, 12.386], [7.825, 7.101, 17.104], [2.106, 10.283, 14.602], [2.086, 8.648, 16.337], [6.657, 5.033, 16.548], [5.172, 2.687, 13.752], [5.79, 5.912, 11.383], [4.227, 3.271, 19.694], [2.471, -0.071, 18.192], [7.619, 9.371, 14.824]]}, "run_times": ["melt and quench of 2 cells with the learned potential PET-MAD, 64 runs (164 atoms): 2,056 to 6,137 s each on 4 vCPUs (AMD EPYC, Intel Xeon).", "r²SCAN relaxation, 128 runs (164 atoms): 102 to 1,683 s each on 16 vCPUs (AMD EPYC, Intel Xeon).", "HSE06 single point, 4 runs (164 atoms): 392 to 1,036 s each on 16 vCPUs (AMD EPYC, Intel Xeon)."]}